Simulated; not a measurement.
{"series": "On fluorinated monoclinic HfO₂(-111), with 18.3 F per nm², a reagent hands one H to one Hf atom, and leaves with one of the surface's halogen atoms", "what_changes": "the reagent", "about": "These values are gathered from the members' own records, and the series may have further members that aren't given here. A pair of members is compared in the methods that have both. The methods disagree on it if two put it in opposite orders, each by more than any stated margin, and it's otherwise too close to tell if one is within that margin. Signs are counted likewise. A percentage is null where the mean size is within the margin. Agreement between methods doesn't show that they're right.", "quantities": [{"quantity": "the barrier from the lowest earlier minimum on the surface to the saddle, in eV", "methods_and_checks": ["A model of a step in thermal atomic layer etching. Materials and reagents are varied systematically, so this pair needn't be a known or workable etch. A star marks what is bound to the surface. Each gas is the one written molecule, though some would condense or form dimers, as those of Al and Ga do strongly. Plane-wave PAW DFT on slabs in the DFT code, with no zero-point terms. A learned potential proposed the structures, r²SCAN+rVV10 converged them, and any other method is a single point on those. This sort missed our check against the temperatures at which chlorosilanes begin to exchange Cl for F on fluoride powders, which tests only an order. Over 14 cases, the path's highest point over the free reagent in r²SCAN+rVV10 put 16 of 22 like pairs (73%) in the measured order, where the mark was 75% and chance gives 50%. No other reagent or sort of surface was tested. Si(CH₃)₄, which doesn't react, lay above SiCl₄ on 5 of the 5 fluorides that have both values, where the mark was 5 of 6. No single step's measured barrier was found. RPBE has no dispersion term, so can put a state that dispersion binds, as it does a large adsorbed molecule, far too high. The methods' agreement is therefore also counted without it. A search with twice the effort and another seed led DFT to a highest saddle or a product over 0.1 eV lower in 8 of 28 repeated cases (by up to 1.19 eV), and to another sort of outcome in 3. On bare oxides alone, it found a lower one in 4 of 7. "], "members": [{"member": "AlH(CH₃)₂", "note": "F* + AlH(CH₃)₂ → H* + AlF(CH₃)₂. Al goes to a bridging F that isn't bonded to that Hf atom. In r²SCAN+rVV10 this path's own products lie 0.7 eV above the saddle. DFT also followed a path whose top lies 0.23 eV lower. In r²SCAN+rVV10 another proposed path, which wasn't followed, has a saddle 0.5 eV lower. It's on the prepared surface, which can rebuild to a lower form. Its own record lists a doubt.", "r²SCAN+rVV10": 1.1, "HSE06-D3(BJ)": 1.08, "rev-vdW-DF2": 1.03, "RPBE": 1.13, "ωB97M-V": 1.07}, {"member": "SiHCl(CH₃)₂", "note": "F* + SiHCl(CH₃)₂ → H* + SiFCl(CH₃)₂. Si goes to a terminal F of the same Hf atom. In r²SCAN+rVV10 this path's own products lie 0.3 eV above the saddle. It's on the prepared surface, which can rebuild to a lower form. Its own record lists a doubt.", "r²SCAN+rVV10": 1.13, "HSE06-D3(BJ)": 1.12, "rev-vdW-DF2": 1.09, "RPBE": 1.01, "ωB97M-V": 1.19}, {"member": "SiH₄", "note": "F* + SiH₄ → H* + SiH₃F. Si goes to a terminal F of the same Hf atom. In r²SCAN+rVV10 this path's own products lie 0.3 eV above the saddle. It's on the prepared surface, which can rebuild to a lower form. Its own record lists a doubt.", "r²SCAN+rVV10": 1.06, "HSE06-D3(BJ)": 1.07, "rev-vdW-DF2": 1.07, "RPBE": 1.11, "ωB97M-V": 1.14}], "agreement": {"margin": 0.03, "all methods but RPBE": {"on_each_member's_sign": {"agree": 3, "disagree": 0}, "on_each_pair's_order": {"agree": 0, "disagree": 1, "too_close_to_tell": 2}}, "all methods": {"on_each_member's_sign": {"agree": 3, "disagree": 0}, "on_each_pair's_order": {"agree": 0, "disagree": 3}}, "HSE06-D3(BJ) against r²SCAN+rVV10": {"on_each_member's_sign": {"agree": 3, "disagree": 0}, "on_each_pair's_order": {"agree": 1, "disagree": 0, "too_close_to_tell": 2}, "mean_difference": -0.00667, "mean_absolute_difference_as_percent_of_the_mean_size": 1.2, "mean_absolute_difference_in_changes_between_members_as_percent_of_their_mean_size": 42.9}, "rev-vdW-DF2 against r²SCAN+rVV10": {"on_each_member's_sign": {"agree": 3, "disagree": 0}, "on_each_pair's_order": {"agree": 0, "disagree": 1, "too_close_to_tell": 2}, "mean_difference": -0.0333, "mean_absolute_difference_as_percent_of_the_mean_size": 3.6, "mean_absolute_difference_in_changes_between_members_as_percent_of_their_mean_size": 114.3}, "ωB97M-V against r²SCAN+rVV10": {"on_each_member's_sign": {"agree": 3, "disagree": 0}, "on_each_pair's_order": {"agree": 1, "disagree": 1, "too_close_to_tell": 1}, "mean_difference": 0.0367, "mean_absolute_difference_as_percent_of_the_mean_size": 5.2, "mean_absolute_difference_in_changes_between_members_as_percent_of_their_mean_size": 157.1}, "RPBE against r²SCAN+rVV10": {"on_each_member's_sign": {"agree": 3, "disagree": 0}, "on_each_pair's_order": {"agree": 0, "disagree": 1, "too_close_to_tell": 2}, "mean_difference": -0.0133, "mean_absolute_difference_as_percent_of_the_mean_size": 6.1, "mean_absolute_difference_in_changes_between_members_as_percent_of_their_mean_size": 242.9}}}, {"quantity": "the saddle's energy from the gas, in eV", "methods_and_checks": ["A model of a step in thermal atomic layer etching. Materials and reagents are varied systematically, so this pair needn't be a known or workable etch. A star marks what is bound to the surface. Each gas is the one written molecule, though some would condense or form dimers, as those of Al and Ga do strongly. Plane-wave PAW DFT on slabs in the DFT code, with no zero-point terms. A learned potential proposed the structures, r²SCAN+rVV10 converged them, and any other method is a single point on those. This sort missed our check against the temperatures at which chlorosilanes begin to exchange Cl for F on fluoride powders, which tests only an order. Over 14 cases, the path's highest point over the free reagent in r²SCAN+rVV10 put 16 of 22 like pairs (73%) in the measured order, where the mark was 75% and chance gives 50%. No other reagent or sort of surface was tested. Si(CH₃)₄, which doesn't react, lay above SiCl₄ on 5 of the 5 fluorides that have both values, where the mark was 5 of 6. No single step's measured barrier was found. RPBE has no dispersion term, so can put a state that dispersion binds, as it does a large adsorbed molecule, far too high. The methods' agreement is therefore also counted without it. A search with twice the effort and another seed led DFT to a highest saddle or a product over 0.1 eV lower in 8 of 28 repeated cases (by up to 1.19 eV), and to another sort of outcome in 3. On bare oxides alone, it found a lower one in 4 of 7. "], "members": [{"member": "AlH(CH₃)₂", "note": "F* + AlH(CH₃)₂ → H* + AlF(CH₃)₂. Al goes to a bridging F that isn't bonded to that Hf atom. In r²SCAN+rVV10 this path's own products lie 0.7 eV above the saddle. DFT also followed a path whose top lies 0.23 eV lower. In r²SCAN+rVV10 another proposed path, which wasn't followed, has a saddle 0.5 eV lower. It's on the prepared surface, which can rebuild to a lower form. Its own record lists a doubt.", "r²SCAN+rVV10": -0.68, "HSE06-D3(BJ)": -0.8, "rev-vdW-DF2": -0.47, "RPBE": 0.57, "ωB97M-V": -0.68}, {"member": "SiHCl(CH₃)₂", "note": "F* + SiHCl(CH₃)₂ → H* + SiFCl(CH₃)₂. Si goes to a terminal F of the same Hf atom. In r²SCAN+rVV10 this path's own products lie 0.3 eV above the saddle. It's on the prepared surface, which can rebuild to a lower form. Its own record lists a doubt.", "r²SCAN+rVV10": 0.48, "HSE06-D3(BJ)": 0.36, "rev-vdW-DF2": 0.6, "RPBE": 1.46, "ωB97M-V": 0.52}, {"member": "SiH₄", "note": "F* + SiH₄ → H* + SiH₃F. Si goes to a terminal F of the same Hf atom. In r²SCAN+rVV10 this path's own products lie 0.3 eV above the saddle. It's on the prepared surface, which can rebuild to a lower form. Its own record lists a doubt.", "r²SCAN+rVV10": 0.78, "HSE06-D3(BJ)": 0.72, "rev-vdW-DF2": 0.86, "RPBE": 1.46, "ωB97M-V": 0.82}], "agreement": {"margin": 0.03, "all methods but RPBE": {"on_each_member's_sign": {"agree": 3, "disagree": 0}, "on_each_pair's_order": {"agree": 3, "disagree": 0}}, "all methods": {"on_each_member's_sign": {"agree": 2, "disagree": 1}, "on_each_pair's_order": {"agree": 2, "disagree": 0, "too_close_to_tell": 1}}, "HSE06-D3(BJ) against r²SCAN+rVV10": {"on_each_member's_sign": {"agree": 3, "disagree": 0}, "on_each_pair's_order": {"agree": 3, "disagree": 0}, "mean_difference": -0.1, "mean_absolute_difference_as_percent_of_the_mean_size": 15.5, "mean_absolute_difference_in_changes_between_members_as_percent_of_their_mean_size": 4.1}, "rev-vdW-DF2 against r²SCAN+rVV10": {"on_each_member's_sign": {"agree": 3, "disagree": 0}, "on_each_pair's_order": {"agree": 3, "disagree": 0}, "mean_difference": 0.137, "mean_absolute_difference_as_percent_of_the_mean_size": 21.1, "mean_absolute_difference_in_changes_between_members_as_percent_of_their_mean_size": 8.9}, "ωB97M-V against r²SCAN+rVV10": {"on_each_member's_sign": {"agree": 3, "disagree": 0}, "on_each_pair's_order": {"agree": 3, "disagree": 0}, "mean_difference": 0.0267, "mean_absolute_difference_as_percent_of_the_mean_size": 4.1, "mean_absolute_difference_in_changes_between_members_as_percent_of_their_mean_size": 2.7}, "RPBE against r²SCAN+rVV10": {"on_each_member's_sign": {"agree": 2, "disagree": 1}, "on_each_pair's_order": {"agree": 2, "disagree": 0, "too_close_to_tell": 1}, "mean_difference": 0.97, "mean_absolute_difference_as_percent_of_the_mean_size": 150.0, "mean_absolute_difference_in_changes_between_members_as_percent_of_their_mean_size": 39.0}}}, {"quantity": "the adsorption energy, in eV", "methods_and_checks": ["A model of a step in thermal atomic layer etching. Materials and reagents are varied systematically, so this pair needn't be a known or workable etch. A star marks what is bound to the surface. Each gas is the one written molecule, though some would condense or form dimers, as those of Al and Ga do strongly. Plane-wave PAW DFT on slabs in the DFT code, with no zero-point terms. A learned potential proposed the structures, r²SCAN+rVV10 converged them, and any other method is a single point on those. This sort missed our check against the temperatures at which chlorosilanes begin to exchange Cl for F on fluoride powders, which tests only an order. Over 14 cases, the path's highest point over the free reagent in r²SCAN+rVV10 put 16 of 22 like pairs (73%) in the measured order, where the mark was 75% and chance gives 50%. No other reagent or sort of surface was tested. Si(CH₃)₄, which doesn't react, lay above SiCl₄ on 5 of the 5 fluorides that have both values, where the mark was 5 of 6. No single step's measured barrier was found. RPBE has no dispersion term, so can put a state that dispersion binds, as it does a large adsorbed molecule, far too high. The methods' agreement is therefore also counted without it. A search with twice the effort and another seed led DFT to a highest saddle or a product over 0.1 eV lower in 8 of 28 repeated cases (by up to 1.19 eV), and to another sort of outcome in 3. On bare oxides alone, it found a lower one in 4 of 7. "], "members": [{"member": "AlH(CH₃)₂", "note": "F* + AlH(CH₃)₂ → H* + AlF(CH₃)₂. The gas is bound as an adduct, by its Al to the surface's F. It's on the prepared surface, which can rebuild to a lower form. Its own record lists a doubt.", "r²SCAN+rVV10": -1.78, "HSE06-D3(BJ)": -1.89, "rev-vdW-DF2": -1.5, "RPBE": -0.56, "ωB97M-V": -1.74}, {"member": "SiHCl(CH₃)₂", "note": "F* + SiHCl(CH₃)₂ → H* + SiFCl(CH₃)₂. It's on the prepared surface, which can rebuild to a lower form. Its own record lists a doubt.", "r²SCAN+rVV10": -0.65, "HSE06-D3(BJ)": -0.75, "rev-vdW-DF2": -0.49, "RPBE": 0.45, "ωB97M-V": -0.67}, {"member": "SiH₄", "note": "F* + SiH₄ → H* + SiH₃F. It's on the prepared surface, which can rebuild to a lower form. Its own record lists a doubt.", "r²SCAN+rVV10": -0.28, "HSE06-D3(BJ)": -0.34, "rev-vdW-DF2": -0.2, "RPBE": 0.35, "ωB97M-V": -0.32}], "agreement": {"margin": 0.03, "all methods but RPBE": {"on_each_member's_sign": {"agree": 3, "disagree": 0}, "on_each_pair's_order": {"agree": 3, "disagree": 0}}, "all methods": {"on_each_member's_sign": {"agree": 1, "disagree": 2}, "on_each_pair's_order": {"agree": 2, "disagree": 1}}, "HSE06-D3(BJ) against r²SCAN+rVV10": {"on_each_member's_sign": {"agree": 3, "disagree": 0}, "on_each_pair's_order": {"agree": 3, "disagree": 0}, "mean_difference": -0.09, "mean_absolute_difference_as_percent_of_the_mean_size": 10.0, "mean_absolute_difference_in_changes_between_members_as_percent_of_their_mean_size": 3.3}, "rev-vdW-DF2 against r²SCAN+rVV10": {"on_each_member's_sign": {"agree": 3, "disagree": 0}, "on_each_pair's_order": {"agree": 3, "disagree": 0}, "mean_difference": 0.173, "mean_absolute_difference_as_percent_of_the_mean_size": 19.2, "mean_absolute_difference_in_changes_between_members_as_percent_of_their_mean_size": 13.3}, "ωB97M-V against r²SCAN+rVV10": {"on_each_member's_sign": {"agree": 3, "disagree": 0}, "on_each_pair's_order": {"agree": 3, "disagree": 0}, "mean_difference": -0.00667, "mean_absolute_difference_as_percent_of_the_mean_size": 3.7, "mean_absolute_difference_in_changes_between_members_as_percent_of_their_mean_size": 5.3}, "RPBE against r²SCAN+rVV10": {"on_each_member's_sign": {"agree": 1, "disagree": 2}, "on_each_pair's_order": {"agree": 2, "disagree": 1}, "mean_difference": 0.983, "mean_absolute_difference_as_percent_of_the_mean_size": 108.9, "mean_absolute_difference_in_changes_between_members_as_percent_of_their_mean_size": 39.3}}}, {"quantity": "the reaction energy, in eV", "methods_and_checks": ["A model of a step in thermal atomic layer etching. Materials and reagents are varied systematically, so this pair needn't be a known or workable etch. A star marks what is bound to the surface. Each gas is the one written molecule, though some would condense or form dimers, as those of Al and Ga do strongly. Plane-wave PAW DFT on slabs in the DFT code, with no zero-point terms. A learned potential proposed the structures, r²SCAN+rVV10 converged them, and any other method is a single point on those. This sort missed our check against the temperatures at which chlorosilanes begin to exchange Cl for F on fluoride powders, which tests only an order. Over 14 cases, the path's highest point over the free reagent in r²SCAN+rVV10 put 16 of 22 like pairs (73%) in the measured order, where the mark was 75% and chance gives 50%. No other reagent or sort of surface was tested. Si(CH₃)₄, which doesn't react, lay above SiCl₄ on 5 of the 5 fluorides that have both values, where the mark was 5 of 6. No single step's measured barrier was found. RPBE has no dispersion term, so can put a state that dispersion binds, as it does a large adsorbed molecule, far too high. The methods' agreement is therefore also counted without it. A search with twice the effort and another seed led DFT to a highest saddle or a product over 0.1 eV lower in 8 of 28 repeated cases (by up to 1.19 eV), and to another sort of outcome in 3. On bare oxides alone, it found a lower one in 4 of 7. "], "members": [{"member": "AlH(CH₃)₂", "note": "F* + AlH(CH₃)₂ → H* + AlF(CH₃)₂. It's on the prepared surface, which can rebuild to a lower form. The surface after is in the lowest form that was found with the ligand on that atom, and not the path's own. Its own record lists a doubt.", "r²SCAN+rVV10": -0.04, "rev-vdW-DF2": -0.23, "RPBE": -0.54, "HSE06-D3(BJ)": -0.26, "ωB97M-V": -0.03}, {"member": "SiHCl(CH₃)₂", "note": "F* + SiHCl(CH₃)₂ → H* + SiFCl(CH₃)₂. It's on the prepared surface, which can rebuild to a lower form. The surface after is in the lowest form that was found with the ligand on that atom, and not the path's own. Its own record lists a doubt.", "r²SCAN+rVV10": 0.44, "rev-vdW-DF2": 0.29, "RPBE": 0.01, "HSE06-D3(BJ)": 0.24, "ωB97M-V": 0.45}, {"member": "SiH₄", "note": "F* + SiH₄ → H* + SiH₃F. It's on the prepared surface, which can rebuild to a lower form. The surface after is in the lowest form that was found with the ligand on that atom, and not the path's own. Its own record lists a doubt.", "r²SCAN+rVV10": 0.75, "rev-vdW-DF2": 0.56, "RPBE": 0.26, "HSE06-D3(BJ)": 0.52, "ωB97M-V": 0.74}], "agreement": {"margin": 0.03, "all methods but RPBE": {"on_each_member's_sign": {"agree": 2, "disagree": 0, "too_close_to_tell": 1}, "on_each_pair's_order": {"agree": 3, "disagree": 0}}, "all methods": {"on_each_member's_sign": {"agree": 1, "disagree": 0, "too_close_to_tell": 2}, "on_each_pair's_order": {"agree": 3, "disagree": 0}}, "rev-vdW-DF2 against r²SCAN+rVV10": {"on_each_member's_sign": {"agree": 3, "disagree": 0}, "on_each_pair's_order": {"agree": 3, "disagree": 0}, "mean_difference": -0.177, "mean_absolute_difference_as_percent_of_the_mean_size": 43.1, "mean_absolute_difference_in_changes_between_members_as_percent_of_their_mean_size": 5.1}, "HSE06-D3(BJ) against r²SCAN+rVV10": {"on_each_member's_sign": {"agree": 3, "disagree": 0}, "on_each_pair's_order": {"agree": 3, "disagree": 0}, "mean_difference": -0.217, "mean_absolute_difference_as_percent_of_the_mean_size": 52.8, "mean_absolute_difference_in_changes_between_members_as_percent_of_their_mean_size": 3.8}, "ωB97M-V against r²SCAN+rVV10": {"on_each_member's_sign": {"agree": 2, "disagree": 0, "too_close_to_tell": 1}, "on_each_pair's_order": {"agree": 3, "disagree": 0}, "mean_difference": 0.00333, "mean_absolute_difference_as_percent_of_the_mean_size": 2.4, "mean_absolute_difference_in_changes_between_members_as_percent_of_their_mean_size": 2.5}, "RPBE against r²SCAN+rVV10": {"on_each_member's_sign": {"agree": 2, "disagree": 0, "too_close_to_tell": 1}, "on_each_pair's_order": {"agree": 3, "disagree": 0}, "mean_difference": -0.473, "mean_absolute_difference_as_percent_of_the_mean_size": 115.4, "mean_absolute_difference_in_changes_between_members_as_percent_of_their_mean_size": 8.9}}}]}